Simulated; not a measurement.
{"formula": "ZnIn2S4", "space_group": "P-3m1", "property": "relaxed structure and formation energy", "method": {"name": "r²SCAN+rVV10", "program": "dft", "known_error": "On layered crystals in our tests, it missed measured formation enthalpies by 0.08 eV per atom and volumes by 1.9% on average. Its competing phases and elements may have used any of our builds. Put on one zero, their energies agreed within 0.13 meV per atom in nine of ten, but about one magnetic run in fifty ended in another state."}, "notes": ["The hull is built from a list of measured and predicted phases of these elements, in the same method. Most of those were relaxed by a learned potential and then loosely by DFT, which in a few left the potential's cell as it was.", "A label such as In1 counts that element's sites, in the structure's order.", "The formation energy is relative to hcp Zn, fcc In and orthorhombic S₈."], "caution": "Some of these results are doubtful; see the notes after them.", "structure": {"cell": {"a": 3.883, "c": 24.777}, "sites": [["Zn", "2d", "1/3", "2/3", 0.0421], ["In", "2c", 0, 0, 0.2316], ["In", "2d", "1/3", "2/3", 0.6068], ["S", "2d", "1/3", "2/3", 0.1836], ["S", "2d", "1/3", "2/3", 0.4388], ["S", "2d", "1/3", "2/3", 0.703], ["S", "2d", "1/3", "2/3", 0.9384]], "relaxed_in": "r²SCAN+rVV10", "before_relaxation": {"source": "a calculated one from the Materials Project", "space_group": "P-3m1", "cell": {"a": 3.924, "c": 26.609}, "sites": [["Zn", "2d", "1/3", "2/3", 0.0784], ["In", "2c", 0, 0, 0.2424], ["In", "2d", "1/3", "2/3", 0.6061], ["S", "2d", "1/3", "2/3", 0.1969], ["S", "2d", "1/3", "2/3", 0.4367], ["S", "2d", "1/3", "2/3", 0.6967], ["S", "2d", "1/3", "2/3", 0.9282]]}}, "values": {"formation_energy_eV_per_atom": -0.755, "energy_above_hull_meV_per_atom": 83, "cohesive_energy_eV_per_atom": 3.51, "band_gap_eV": 0.51, "gap_is_direct": true, "least_direct_gap_eV": 0.51, "density_g_per_cm3": 4.34, "volume_Å3_per_atom": 23.11, "magnetic_order": "none", "dimensions_of_bonding": 2, "is_polar": false, "nearest_neighbours_Å": {"Zn–S": 2.29, "In–S": 2.38}, "neighbours": {"Zn": "4 S (3 at 2.29 and 1 at 2.57 Å) [ZnS₄ tetrahedron, uneven bonds, angles 102 to 116°]", "In1": "6 S (3 at 2.54 and 3 at 2.77 Å) [InS₆ octahedron, angles 85 to 100°]", "In2": "4 S (1 at 2.38 and 3 at 2.51 Å) [InS₄ tetrahedron, angles 101 to 117°]", "S1": "3 In at 2.54 Å", "S2": "3 In at 2.51 Å", "S3": "4 In (1 at 2.38 and 3 at 2.77 Å)", "S4": "4 Zn (3 at 2.29 and 1 at 2.57 Å)"}, "shortest_distances_of_other_pairs_Å": {"Zn–Zn": 3.06, "In–In": 3.88}, "lowest_mixture_of_other_formulas": [{"formula": "In2S3", "space_group": "I4_1/amd", "share_of_atoms": 0.714, "formation_energy_eV_per_atom": -0.772, "structure_is_from": "the Materials Project"}, {"formula": "ZnS", "space_group": "F-43m", "share_of_atoms": 0.286, "formation_energy_eV_per_atom": -0.973, "structure_is_from": "the Materials Project"}], "energy_above_that_mixture_meV_per_atom": 74}, "measured": ["Measured on ZnIn2S4 (phase not stated): band gap 2.3 eV.", "Measured on ZnIn2S4 (hexagonal, P63mc): band gap 2.5 eV (powder, 300 K, UV-Vis diffuse reflectance).", "Measured on ZnIn2S4 (phase not stated): band gap 2.6 eV (single crystal, photoelectric measurements).", "Measured on ZnIn2S4 (hexagonal, P63mc): band gap 2.4 eV (powder, UV-vis diffuse reflectance).", "Measured on ZnIn2S4 (layered hexagonal): density 4.38 g/cm³.", "Measured on ZnIn2S4 ((III)a layered polytype, R3m): density 4.38 g/cm³.", "Measured: volume 22.63 Å³/atom (diffraction)."], "notes_on_the_results": {"notes": ["DFT reaches this structure both by itself and after a learned potential has taken the relaxation's first steps. No distortion of lower symmetry was looked for, except any that an order of spins or orbitals brings, so the crystal may be unstable against one.", "With a gap as narrow as this crystal's, r²SCAN+rVV10 can put the wrong valley lowest, as it does in Ge.", "The crystal's relaxation moved far from the starting structure.", "Through its 4 S, Zn shares edges with 3 Zn, and corners with 6 Zn (Zn–S–Zn 116°). Through its 6 S, In1 shares edges with 6 In, and corners with 3 In (In–S–In 126°). Through its 4 S, In2 shares corners with 9 In (In–S–In 101 to 126°).", "The strongest bonds, judged by their lengths, form layers, and the shortest contact between those is Zn–S at 3.50 Å.", "The crystal lies 83 meV per atom above another structure of this formula, one from the Materials Project in space group Fd-3m. That structure has a formation energy of −0.838 eV per atom and 21.3 Å³ per atom, and is listed with 14 atoms in its primitive cell. On its own mesh of k-points, that structure's gap is 1.9 eV in r²SCAN+rVV10. The Materials Project or the COD lists a sample in that space group.", "No moments survive from a start with parallel spins.", "The band gap is direct, at Γ. The valence bands are as high at a point near k = (0.09, 0.09, 0), to within 0.01 eV. Here k is in the reciprocal axes of the conventional cell.", "At its size, the gap in r²SCAN+rVV10 is typically 20 to 40% too narrow, by our tests, and can be under half the real one."]}, "run_times": {"relaxation_and_ground_state": ["The learned potential PET-MAD, first guess at the structure, which DFT may not use (14 atoms): 15 s on 4 vCPUs (AMD EPYC).", "r²SCAN+rVV10 single point, 2 runs (14 atoms, 36 k-points, spin-polarised): 15 to 18 s each on 4 vCPUs (AMD EPYC).", "r²SCAN+rVV10 single point, 2 runs (14 atoms, 200 k-points): 7 to 9 s each on 16 vCPUs (AMD EPYC).", "r²SCAN+rVV10 relaxation, 3 runs (14 atoms): from 7 s (144 k-points, 2 steps) to 21 s (144 k-points, 9 steps) on 16 vCPUs (AMD EPYC), summing to 42 s.", "r²SCAN+rVV10 relaxation (14 atoms, 36 k-points, 5 steps): 16 s on 4 vCPUs (AMD EPYC).", "r²SCAN+rVV10 single point with band energies, 2 runs (14 atoms, 144 k-points): 7 s (bands at 18 k-points) and 10 s (bands at 72 k-points) on 16 vCPUs (AMD EPYC).", "Together these used 24 vCPU-minutes."]}}